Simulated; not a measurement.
{"material": "amorphous Al₆₀La₄₀ oxynitride with 44% N", "nominal_atomic_percent": {"Al": 26.91, "La": 17.94, "N": 24.26, "O": 30.88}, "how_its_cells_were_made": "The learned potential PET-MAD-S 1.6 cooled 6 melts of about 97 atoms (starting temperature 3300 to 4000 K) at 73 to 87 K/ps, with its pressure corrected to DFT's, to 45% of their starting temperature, and then to 300 K in a few ps. VASP, in r²SCAN+rVV10 without spin, then relaxed each glass's atoms and volume at 0 K. Springs kept the hot anions from pairing. So fast a quench leaves more disorder than a real glass has, and the composition may really crystallise or unmix.", "cell": "Number 3 of 6. One cell's values scatter about the glass's.", "atoms_in_the_cell": {"Al": 27, "La": 17, "N": 24, "O": 30}, "structure": {"method": "A learned potential's quench, last relaxed in r²SCAN+rVV10 by our DFT code.", "cubic_cell_side_angstrom": 11.091, "positions_angstrom": {"Al": [[4.45, 7.77, 9.75], [9.86, 6.38, 10.89], [9.54, 0.41, 5.27], [3.99, 5.78, 0.19], [0.33, 2.32, 3.18], [10.45, 5.63, 2.67], [6.03, 8.06, 4.33], [5.33, 3.52, 9.75], [2.25, 0.63, 4.51], [3.37, 9.3, 4.66], [9.4, 0.53, 2.42], [1.35, 7.43, 1.05], [5.2, 9.52, 7.32], [7.4, 8.64, 9.13], [3.98, 1.22, 9.2], [5.76, 10.86, 10.33], [9.49, 11.01, 8.14], [1.1, 10.24, 2.52], [2.94, 9.98, 10.84], [7.64, 6.19, 3.76], [7.86, 9.8, 6.23], [8.63, 9.31, 3.2], [3.47, 2.76, 6.59], [1.84, 4.13, 1.57], [0.54, 1.98, 6.92], [1.05, 4.67, 6.26], [4.23, 8.86, 1.6]], "La": [[1.94, 4.34, 9.44], [0.32, 1.4, 10.6], [0.11, 8.08, 4.78], [6.06, 0.39, 4.26], [6.65, 5.81, 7.26], [2.53, 5.73, 3.78], [10.3, 7.31, 8.21], [9.04, 3.72, 4.81], [9.49, 9.54, 0.02], [6.93, 6.49, 0.88], [1.81, 10.43, 7.85], [5.36, 3.97, 4.21], [2.85, 7.03, 7.13], [9.47, 3.71, 8.39], [6.63, 1.83, 7.53], [7.24, 2.97, 1.17], [3.72, 1.63, 1.44]], "N": [[8.58, 9.36, 7.85], [2.92, 4.45, 5.96], [5.27, 4.45, 0.22], [2.27, 5.79, 0.86], [2.5, 0.46, 10.03], [7.47, 7.91, 3.03], [5.74, 8.08, 8.46], [7.88, 0.58, 5.96], [6.12, 6.3, 4.92], [10.31, 9.92, 2.34], [2.15, 1.39, 6.19], [4.76, 7.46, 0.5], [7.25, 4.63, 2.77], [0.57, 2.53, 8.68], [6.2, 9.32, 5.69], [0.36, 4.06, 2.71], [4.04, 2.9, 8.46], [4.59, 10.37, 0.59], [9.92, 1.53, 3.87], [10.81, 3.41, 6.19], [2.2, 9.14, 1.36], [5.12, 11.0, 8.49], [8.46, 7.42, 10.18], [1.55, 1.02, 2.76]], "O": [[10.47, 5.15, 9.84], [2.99, 8.78, 9.47], [9.35, 1.41, 0.93], [6.89, 3.87, 8.96], [3.78, 6.11, 9.4], [3.59, 9.38, 6.51], [7.84, 10.83, 2.74], [1.57, 9.96, 4.31], [0.54, 7.0, 2.62], [4.93, 2.15, 5.69], [5.76, 2.09, 2.62], [7.26, 9.96, 10.36], [5.45, 1.67, 10.45], [3.81, 11.01, 4.14], [9.2, 9.62, 4.93], [0.87, 8.43, 7.03], [7.16, 3.75, 6.07], [1.03, 5.69, 7.76], [8.88, 5.86, 7.25], [0.71, 5.96, 5.14], [10.74, 10.47, 9.34], [9.37, 5.77, 1.31], [8.76, 1.4, 8.73], [4.59, 8.65, 3.37], [1.93, 2.95, 0.31], [2.68, 7.68, 4.86], [3.24, 3.71, 2.66], [9.39, 6.01, 4.07], [0.02, 7.65, 10.96], [10.63, 0.39, 6.73]]}}, "density": {"method": "The volume that VASP's r²SCAN+rVV10 gave after the learned potential's quench.", "known_error": "It was 4% from the measured density (root mean square) in 45 oxide glasses and dense films.", "g_per_cm3": 4.75}, "thermal_conductivity": {"method": "Calculated by the harmonic theory of Allen and Feldman, in r²SCAN+rVV10 without spin, by our plane-wave PAW DFT code. That relaxed the cell's atoms again at its volume, to 0.003 eV/Å, and found its force constants by perturbation theory, at 500 eV and Γ. They were interpolated to 4×4×4 wavevectors, with the long-ranged forces of the Born charges. A mode's diffusivity sums its couplings to the others by the heat flux, and we gave that sum's delta function a Gaussian's standard deviation of 1.2 meV, which is four spacings of the lower half of the modes. The modes have Bose–Einstein statistics, and the structure is frozen at every temperature. Anharmonicity, the long free paths of sound waves, any electrons' heat and a film's interfaces are left out.", "known_error": "It usually reads low, and it failed its check on films. For about 55 bulk oxide glasses at room temperature, it gave a median 0.8 of the measured value, and 0.65 to 1.1 for eight in ten. About a quarter of those were measured as diffusivities, which we multiplied by our own heat capacities. For 19 oxide and nitride films the median was 0.8 too, but that range was 0.5 to 1.6, and it predicted the changes between one laboratory's films no better than assuming none. In–Zn and In–Ga–Zn oxides read 0.45 to 0.75, and no oxide of Hf or Zr could be checked. Other temperatures are nearly unchecked, and the cold values can be much lower still, as Si₃N₄'s was at 100 K.", "at_300_k_w_per_m_k": 0.805, "along_x_y_and_z_at_300_k_w_per_m_k": [0.805, 0.864, 0.748], "by_temperature_w_per_m_k": {"100 K": 0.342, "150 K": 0.514, "200 K": 0.644, "250 K": 0.738, "300 K": 0.805, "400 K": 0.89, "500 K": 0.938, "600 K": 0.966}}, "dielectric_response": {"method": "Perturbation theory in r²SCAN+rVV10 by our DFT code, on a shifted 2×2×2 mesh, with the ions' part from the harmonic modes at Γ. One soft mode can dominate that part in a cell.", "known_error": "These weren't themselves checked against measurements. In 356 oxide cells both constants were a median 2% above those of a method in VASP, whose static constant erred by about 25% against measured oxides. That one was 1.6 to 1.8 times too high for five of nine films with much La or Zr, and only 0.4 to 0.6 of the four highest measured constants, those of Nb₂O₅, SrTa₂O₆, LaLuO₃ and a bismuth borate.", "electronic_dielectric_constant": 4.42, "static_dielectric_constant": 16.9, "mean_born_charges_e": {"Al": 2.55, "La": 4.0, "N": -2.7, "O": -2.4}}, "run_times": ["r²SCAN+rVV10 relaxation, perturbation theory with a field and Allen–Feldman sums in our DFT code (98 atoms): 503 s on 16 vCPUs (AMD EPYC)."]}